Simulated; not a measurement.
{"formula": "YSc5Rh6", "space_group": "Cmmm", "property": "orbital make-up of the electronic states", "method": {"name": "r²SCAN, with Löwdin's projections of the states", "program": "our DFT code", "known_error": "In our tests on 61 crystals, our DFT code and VASP agreed within 0.05 eV on a centre and 1 point on a share nine times in ten, but another choice of orbitals often changes a share by 10 to 60% of itself, and typically moves a centre by 0.1 eV, or by 0.3 for an early metal's d and 0.7 for a metal's p."}, "notes": ["Our DFT code projects the states on free atoms' orbitals, made orthogonal by Löwdin's method, and our own script averages over energy, so counts and shares are approximate.", "A shell's centre is the mean energy of the middle 80% of its filled states, over all its element's atoms, and its marks are the means around their 10% and 90% points. Its count includes its share of the bonds, so a formally empty shell has one too.", "Energies are from the Fermi level, and states are counted down to −12 eV, or −17 for Y 4d and Sc 3d. A shell may have gaps between its marks, so its centre is a mean and needn't be a level. Weight in a distant band can pull a mark far out, and the centre too.", "Densities of states are of both spins, and are converged to about 5%, except beside narrow peaks and in dips. Those at the Fermi level are averaged over about 0.1 eV, so beside a steep edge they take in its tail.", "The rest of the states lies in shells that aren't named, such as most elements' outer s, or in no orbital, as between the atoms. Most metals' empty p shells aren't projected on, so their neighbours' counts and shares take in part of that weight.", "The d shells of Y and Sc are wide enough to take in part of the neighbours' states, so their weight in the filled states and at the Fermi level can be too high."], "values": {"filled_shells": {"Y 4d": {"electrons_per_atom": 2.2, "centre_eV": -2.92, "lower_mark_eV": -4.3, "upper_mark_eV": -0.9}, "Sc 3d": {"electrons_per_atom": 1.7, "centre_eV": -2.69, "lower_mark_eV": -4.2, "upper_mark_eV": -0.8}, "Rh 4d": {"electrons_per_atom": 8.4, "centre_eV": -2.89, "lower_mark_eV": -4.0, "upper_mark_eV": -1.7}}, "states_at_the_fermi_level_per_eV_per_atom": 0.3, "mean_states_per_eV_per_atom_in_ranges_from_the_fermi_level": {"−1.5 to 0 eV": 0.38, "−0.3 to 0 eV": 0.24, "0 to 0.3 eV": 0.44, "0 to 1.5 eV": 0.79}, "shares_at_the_fermi_level_percent": {"Rh 4d": 41, "Sc 3d": 31, "Y 4d": 6, "the rest": 22}, "states_at_the_fermi_level_per_eV_per_atom_of_its_element": {"Y 4d": 0.22, "Sc 3d": 0.22, "Rh 4d": 0.25}}, "structure": {"cell": {"a": 4.586, "b": 13.773, "c": 6.5}, "sites": [["Y", "2a", 0, 0, 0], ["Sc", "2d", 0, 0, 0.5], ["Sc", "4i", 0, 0.3307, 0], ["Sc", "4j", 0, 0.3331, 0.5], ["Rh", "4l", 0, 0.5, 0.2596], ["Rh", "8n", 0, 0.1698, 0.2544]], "relaxed_in": "r²SCAN", "starting_structure": "a calculated one from the Alexandria database"}, "ground_state": {"method": "r²SCAN", "program": "our DFT code", "energy_above_hull_meV_per_atom": 21, "magnetic_order": "none"}, "notes_on_the_results": {"notes": ["Within 1.5 eV of the Fermi level the density of states, per eV and atom and averaged over about 0.1 eV, is highest (1.20) at the upper end of that range. Within 1.5 eV of the Fermi level it is lowest (0.22) at −0.15 eV."]}, "run_times": {"this_property": ["Our DFT code, r²SCAN single point with density of states (12 atoms, 384 k-points, 2,250-point k-mesh for the density of states): 51 s on 16 vCPUs (AMD EPYC)."]}}